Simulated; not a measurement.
{"formula": "ZnSiAsP", "space_group": "Cc", "property": "point defect", "of": {"defect": "Si vacancy"}, "method": {"name": "HSE06 supercell at one k-point, with the atoms held where r²SCAN left them after a search in PBEsol, and corrected for its size", "program": "VASP 6.6.1, with our DFT code for the band gap and the permittivities, and pydefect 0.10.1 for the correction"}, "notes": ["Charges from +2 to −4 were calculated, in a supercell of 48 atoms whose images lie 10.2 Å apart. There, at one mean-value k-point, away from Γ, VASP relaxed 51 defect structures with PBEsol, and then, with r²SCAN, the best at each charge that the defect held. A relaxation stops, often at its first step in the second functional, once it is predicted to gain under 4 meV more in the first or 8 meV in the second, and that gain is counted. One that runs out of steps may have up to 50 meV left. The size correction (after Kumagai and Oba) uses a static permittivity of 11.8 to 12.0 by axis.", "The remaining notes are on the crystal's structure and ground state.", "The gap in r²SCAN is typically 20 to 30% too narrow, by our tests."], "caution": "Some of these results are doubtful; see the notes after them.", "values": {"host_band_gap_eV": 1.81, "stable_charges": [2, 1, 0, -3, -4], "transition_levels": [{"charges": "+2/+1", "above_valence_band_eV": 0.3, "below_conduction_band_eV": 1.51}, {"charges": "+1/0", "above_valence_band_eV": 0.43, "below_conduction_band_eV": 1.38}, {"charges": "0/-3", "above_valence_band_eV": 1.5, "below_conduction_band_eV": 0.31}, {"charges": "-3/-4", "above_valence_band_eV": 1.76, "below_conduction_band_eV": 0.05}]}, "structure": {"cell": {"a": 7.771, "b": 7.766, "c": 6.576, "beta": 125.75}, "sites": [["Zn", "4a", 0, 0.1338, 0], ["Si", "4a", 0.0137, 0.3803, 0.4998], ["As", "4a", 0.1403, 0.1307, 0.7499], ["P", "4a", 0.1256, 0.3842, 0.2502]], "relaxed_in": "r²SCAN", "starting_structure": "a calculated one from the Open Quantum Materials Database"}, "ground_state": {"method": "r²SCAN", "program": "our DFT code", "energy_above_hull_meV_per_atom": 4, "magnetic_order": "none"}, "notes_on_the_results": {"notes": ["VASP then ran HSE06 on seven of the defect's structures and on the perfect cell, with the atoms held. Those are the states that were stable in r²SCAN or might become so, and the hybrid hasn't tested any other charge. The valence-band top is the perfect cell's highest level, moved by r²SCAN's step from its k-point to the true top, and the gap of 1.8 eV is HSE06's by our DFT code.", "As the Fermi level rises through the gap, the defect's charge goes from +2 to +1, then 0, then −3, then −4. (+2/+1) lies 0.30 eV above the valence-band top and 1.51 eV below the conduction-band bottom. (+1/0) lies 0.43 eV above the valence-band top and 1.38 eV below the conduction-band bottom. (0/−3) lies 1.50 eV above the valence-band top and 0.31 eV below the conduction-band bottom. It takes more than one electron at once (negative U), and there the charge −1 lies 0.31 eV higher and −2 lies 0.16 eV higher. (−3/−4) lies 1.76 eV above the valence-band top and 0.05 eV below the conduction-band bottom.", "Counting from the valence-band top, the study from r²SCAN's energies, in the same gap, has (+2/+1) at 0.25 eV; (+1/0) at 0.45 eV; (0/−3) at 1.40 eV; (−3/−4) at 1.76 eV.", "At a charge of −4, its 2 nearest P (at first 2.26 Å away) move about 0.15 Å inwards, and its 2 nearest As (at first 2.36 Å away) move about 0.25 Å inwards. At a charge of −3, with one unpaired electron and 52% of the atoms' spin on one As, its 2 nearest P (at first 2.26 Å away) move about 0.1 Å inwards, and its 2 nearest As (at first 2.36 Å away) move by up to 0.3 Å inwards. At a charge of 0, one As atom nearby moves 2.1 Å, into the empty site, and then has 2 P at 2.38 Å and 1 As at 2.49 Å. At a charge of +1, with one unpaired electron and 49% of the atoms' spin on one Si, one As atom nearby moves 2.1 Å, into the empty site, and then has 2 P at 2.37 Å and 1 As at 2.46 Å. At a charge of +2, one As atom nearby moves 2.1 Å, into the empty site, and then has 2 P at 2.37 Å and 1 As at 2.46 Å.", "At a charge of −2 or above, the vacancy's holes can bond the anions around it in many ways. So further starting structures brought those anions together, or moved one towards the empty site. The most promising new structures, if any, were also relaxed in r²SCAN, and count where it finds them clearly lower. A still lower one isn't ruled out. That near the valence-band top, and at so high a charge, (+2/+1) may not lie in the gap at all, given the error of the correction for the cell's size. That near the conduction-band bottom, and at so high a charge, (−3/−4) may not lie in the gap at all, given the error of the correction for the cell's size.", "At a charge of 0, +1 and +2 it has in effect become As on Si's site beside a vacancy of As. No barrier to that change was calculated, so a plain vacancy may persist, with other levels. Only the nearest neighbours are listed, so longer bonds may be left out.", "The charge +1 is stable by only 0.07 eV, which is within this method's error, so it may not be stable at all."], "on_the_method": {"known_error": "This sort of defect wasn't checked systematically, but donors' levels deeper than 0.1 eV were 0.3 eV from measured ones on average, and anion vacancies' 0.5 eV."}}, "run_times": {"this_property": ["Our DFT code, r²SCAN single point (8 atoms, 60 k-points): 10 s on 4 vCPUs (AMD EPYC).", "Our DFT code, HSE06 single point with band energies (8 atoms, 100 k-points, bands at 3 k-points): 83 s on 16 vCPUs (AMD EPYC).", "Our DFT code, r²SCAN single point with band energies (8 atoms, 128 k-points, bands at 4 k-points): 17 s on 4 vCPUs (AMD EPYC).", "Our DFT code, r²SCAN DFPT Γ-point phonons, permittivity and Born charges with their ground state (8 atoms, 128 k-points, 432-point k-mesh for the density and further k-points of its own for the field's response): 75 s on 16 vCPUs (AMD EPYC).", "pydefect, finite-size charge corrections, 52 runs: 2 to 3 s each on 4 vCPUs, summing to 1.8 min.", "Its runs, timed or not, include those on the perfect crystal, and the semilocal search for the defect's structures."]}}